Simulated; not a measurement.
{"formula": "Cs2RbGe2Br7", "space_group": "C2/m", "property": "point defect", "of": {"defect": "interstitial Ge"}, "method": {"name": "HSE06 supercell at one k-point, with the atoms held where r²SCAN+rVV10 left them after a search in PBEsol, and corrected for its size", "program": "VASP 6.6.1, with our DFT code for the band gap and the permittivities, and pydefect 0.10.1 for the correction"}, "notes": ["Charges from +4 to 0 were calculated, in a supercell of 48 atoms whose images lie 11.0 Å apart. There, at one mean-value k-point, away from Γ, VASP relaxed 18 defect structures with PBEsol, and then, with r²SCAN+rVV10, the best at each charge that the defect held. A relaxation stops, often at its first step in the second functional, once it is predicted to gain under 4 meV more in the first or 8 meV in the second, and that gain is counted. One that runs out of steps may have up to 50 meV left. The size correction (after Kumagai and Oba) uses a static permittivity of 19 to 29 by axis.", "Only its likeliest places were calculated, so a lower one may have been missed. Only the nearest neighbours are listed, so longer bonds may be left out.", "The remaining notes are on the crystal's structure and ground state.", "The gap of a halide in r²SCAN+rVV10 is typically 25 to 35% too narrow, by our tests."], "caution": "Some of these results are doubtful; see the notes after them.", "structure": {"cell": {"a": 7.816, "b": 7.761, "c": 14.751, "beta": 104.49}, "sites": [["Cs", "4i", 0.179, 0, 0.3608], ["Rb", "2a", 0, 0, 0], ["Ge", "4i", 0.388, 0, 0.8049], ["Br", "2b", 0, 0.5, 0], ["Br", "4i", 0.3012, 0, 0.611], ["Br", "8j", 0.1673, 0.2425, 0.8144]], "relaxed_in": "r²SCAN+rVV10", "starting_structure": "a calculated one from the Alexandria database"}, "values": {"host_band_gap_eV": 1.77}, "ground_state": {"method": "r²SCAN+rVV10", "program": "our DFT code", "energy_above_hull_meV_per_atom": 22, "magnetic_order": "none"}, "notes_on_the_results": {"notes": ["VASP then ran HSE06 on four of the defect's structures and on the perfect cell, with the atoms held. Those are the states that were stable in r²SCAN or might become so, and the hybrid hasn't tested any other charge. The valence-band top is the perfect cell's highest level, moved by r²SCAN's step from its k-point to the true top, and the gap of 1.8 eV is HSE06's by our DFT code.", "As the Fermi level rises through the gap, the defect's charge seems to go from +2 to 0. (+2/0) isn't settled: at a charge of +1, the study in r²SCAN, with self-interaction taken out, traps its electron, and the hybrid binds it less than that study does, and by under 0.6 eV if at all, on a structure from that study. Whatever that state's energy, the charges +2 and 0 cross 0.87 eV above the valence-band top and 0.89 eV below the conduction-band bottom. The charge of 0 may not be stable at all, since the state at a charge of +1 may lie lower. No negative state was found to be stable in the gap.", "Counting from the valence-band top, the study from r²SCAN+rVV10's energies, in the same gap, has (+2/+1) at 0.65 eV; (+1/0) at 0.76 eV. That study's energy at a charge of +1 isn't plain r²SCAN's, whose self-interaction tends to spread a carrier. The trapped electron's energy is taken from its orbital, as calculated in the same structure without that carrier.", "At a charge of +2, it has 3 Br at 2.49 to 2.54 Å, and 2 Br atoms have moved 1.0 Å towards it. At a charge of 0, it has 3 Br at 2.60 to 2.89 Å and 1 Ge at 2.62 Å, and one Ge atom has moved 1.1 Å away from it.", "With self-interaction taken out, the study in r²SCAN traps an electron 1.12 eV from the conduction-band bottom, at a charge of +1. Methods can differ by half an eV or more on such a carrier, even on one structure.", "No run was made at a negative charge, since the search stops where PBEsol shows no level of the defect's own for more electrons, so such a state isn't ruled out.", "These further numbers aren't settled. A state at a charge of +1 isn't counted, since a carrier is bound less than in r²SCAN with its self-interaction taken out. If it is counted, then by HSE06's own states, at +2, +1 and 0, the metastable (+2/+1) lies 0.55 eV below the conduction-band bottom."], "on_the_method": {"known_error": "This sort of defect wasn't checked systematically, but donors' levels deeper than 0.1 eV were 0.3 eV from measured ones on average, and anion vacancies' 0.5 eV."}}, "run_times": {"this_property": ["Our DFT code, r²SCAN single point, 2 runs (12 atoms): 13 s (24 k-points) and 27 s (96 k-points) on 4 vCPUs (Intel Xeon).", "Our DFT code, r²SCAN single point with band energies (12 atoms, 24 k-points, bands at 78 k-points): 15 s on 16 vCPUs (Intel Xeon).", "Our DFT code, r²SCAN single point with band energies, 3 runs (12 atoms): from 19 s (48 k-points, bands at 4 k-points) to 24 s (24 k-points, bands at 30 k-points) on 4 vCPUs (Intel Xeon), summing to 66 s.", "Our DFT code, HSE06 single point (12 atoms, 48 k-points): 2.2 min on 32 vCPUs (Intel Xeon).", "Our DFT code, r²SCAN DFPT Γ-point phonons, permittivity and Born charges with their ground state (12 atoms, 72 k-points, 432-point k-mesh for the density and further k-points of its own for the field's response): 6.2 min on 16 vCPUs (Intel Xeon).", "Our DFT code, r²SCAN DFPT Γ-point phonons with their ground state (12 atoms, 243 k-points): 2.9 min on 16 vCPUs (Intel Xeon).", "pydefect, finite-size charge corrections, 26 runs: 2 to 7 s each on 4 vCPUs (AMD EPYC), summing to 75 s.", "Its runs, timed or not, include those on the perfect crystal, and the semilocal search for the defect's structures."]}}